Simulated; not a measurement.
{"molecule": "NbF3", "what": "How niobium trifluoride ionises, takes up an electron and breaks into ions, in the gas", "formula": "F3Nb", "about": "Each species is calculated as one molecule in vacuum, in its lowest form found. Molecules are chosen to fill series, and some have never been made.", "series": ["The ions of MF3, in the gas", "The ions of NbX3, in the gas", "The ions of NbFₙ, in the gas", "The ions of NbF3Clₙ, in the gas", "The ions of NbF₃₋ₙClₙ, in the gas", "Ions by the loss of F from MF3, in the gas", "Ions by the loss of X from NbX3, in the gas", "Ions by the loss of F from NbFₙ, in the gas", "Ions by the loss of F from NbF3Clₙ, in the gas", "Ions by the loss of F from NbF₃₋ₙClₙ, in the gas"], "method": {"program": "PySCF 2.15.1, with density fitting. Our own code converges most of its orbitals, by direct minimisation, moves the atoms, and does some of its sums in a faster order.", "structures": "Relaxed in ωB97X-D3(BJ) and def2-TZVP (def2-SVP on C and H past 12 atoms), with core potentials beyond Kr, and with diffuse s and p functions for an anion. Differences of its forces gave the harmonic vibrations. Hirshfeld's charges and spins rest on spherical, spin-restricted Hartree–Fock atoms in their ground configurations, with fractional fillings.", "search": "A neutral's shapes, conformers and spins were searched with the learned potential OrbMol-v2, and then with DFT. Each ion was relaxed in its likely spins, first in def2-SVP, from the neutral's structure, from forms that the potential proposed and, with up to 8 atoms, from stretched and bent ones. It's the lowest form that any start reached, even if its bonds changed. Other isomers weren't searched for, and may lie lower.", "energies": "Differences of single points on those structures, with all electrons and scalar relativity (X2C), in x2c-TZVPPall with diffuse s, p and d functions (on H, x2c-TZVPall with a diffuse s). Each electronic state is the lowest found in ωB97X-D3(BJ), and the other methods start from it. Open shells are unrestricted, and so is a singlet where that was found to lower it. The main method is ωB97M-V, whose VV10 term is added after convergence, and B2GP-PLYP is a double hybrid. Each species has the spin that is lowest in ωB97M-V, unless all three other functionals put another lower. PBE0, and r²SCAN more so, tend to spread a hole or an extra electron too widely, which makes such ions too stable. An anion counts only if it holds its electron, in ωB97M-V and at its own structure, since the energy of one that doesn't depends on the basis.", "CCSD(T)": "On BHandHLYP's determinant of the same state, in x2c-QZVPPall with diffuse s to f functions (on H, x2c-TZVPPall with diffuse s and p). The empty orbitals are cut to the natural ones with fillings over about 10⁻⁴, and MP2 adds the rest. The valence is correlated, with the outer core of groups 1 to 12 and the filled d shell of groups 13 and 14. It isn't extrapolated to a complete basis.", "shared_terms": "Every method's value includes the same spin–orbit shift, from two-component X2C with Boettger's screening, in a split-valence basis, with 30% exact and 70% non-collinear Slater exchange, whose spin part is scaled where a transition metal's spin would otherwise change. In tests that scaling itself lowered a state by up to 0.14 eV (2% of an ionisation energy), and which states had it isn't recorded. The shift can also miss much of a degenerate level's lowering, which matters most in small radicals of heavy metals. Adiabatic values and thresholds are for 0 K, with the same unscaled zero-point energies. Vertical ones have none. An affinity is positive where the anion lies below the neutral.", "neutrals_whose_search_was_refined_in_PBE0-D3(BJ)_in_dft": ["NbF3", "NbF2"]}, "checks_against_measurements": ["On 24 measured vertical ionisation energies of transition metals' compounds (d⁰ and d¹⁰ halides and oxides, metallocenes and two carbonyls), ωB97M-V is off by a mean of 0.22 eV (2.3%), which passes the limit of 5% that was set beforehand, as do its trends. It had no case like this one, so this counts as unchecked.", "On 23 measured adiabatic ionisation energies of transition metals' compounds (small oxides, carbonyls, Cp compounds and three monofluorides), ωB97M-V is off by a mean of 0.22 eV (2.9%), which passes the limit of 5% that was set beforehand, as do its trends. It had no case like this one, so this counts as unchecked.", "On 36 measured adiabatic electron affinities of transition metals' compounds (mostly oxides and carbonyls, with only two halides), ωB97M-V is off by a mean of 0.20 eV (9.8%), which passes the limit of 12% that was set beforehand, as do its trends. It had no case like this one, so this counts as unchecked.", "On 14 measured vertical detachment energies (two thirds of them of metal halides' closed-shell anions), ωB97M-V is off by a mean of 0.13 eV (2.7%), but that is too few to judge. It gave no value for 1 more. Its mean signed error is -2.0%, and its largest is 0.22 eV. Its differences between related molecules are 17% off, and 5 of the 5 that are clearly not zero have the right sign. The other methods' mean errors are PBE0-D3(BJ) 11.1% on 14, r²SCAN-D4 15.0% on 14, B2GP-PLYP-D3(BJ) 5.4% on 14, CCSD(T) 1.2% on 14.", "On 16 measured thresholds of dissociative ionisation (of halomethanes, three hydrides and three carbonyls), ωB97M-V is off by a mean of 0.25 eV (2.1%), which passes the limit of 3% that was set beforehand, as do its trends. It had no case like this one, so this counts as unchecked.", "Vertical affinities and the other thresholds have no check of their own."], "check_of_the_search": "120 of these molecules, of up to 25 atoms, were drawn at random and calculated again from other starts, with twice the search. Of 63 main-group ones, 59 kept their ionisation energies and adiabatic affinity within 0.05 eV (about 0.5% of an ionisation energy), and in 1 a value changed by over 0.2 eV or only one search found the ion. Of 57 with a transition metal, 54 kept their ionisation energies and adiabatic affinity within 0.05 eV (about 0.5% of an ionisation energy), and in none a value changed by over 0.2 eV or only one search found the ion.", "check_in_a_second_code": "Psi4 1.11 repeated ωB97M-V's single points for 56 small molecules drawn at random, from its own first guess and with no search for the electronic state. Of 99 adiabatic ionisation energies and affinities, 88 agree within 0.02 eV (about 0.2% of an ionisation energy, or 1% of an affinity), and 9 differ by over 0.1 eV. In 8 of those Psi4's total energies are the higher, as they would be if it stopped in a higher state. The median difference is 0.3 meV. ", "doubts": ["Some of these results are doubtful; see the notes after them."], "ionisation": {"vertical_ionisation_energy": {"eV": {"ωB97M-V": 8.75, "PBE0-D3(BJ)": 8.8, "r²SCAN-D4": 8.57, "B2GP-PLYP-D3(BJ)": 8.67, "CCSD(T)": 8.71}, "agreement": "They agree on its sign, and span 0.23 eV (3% of ωB97M-V's).", "of_which_eV": {"spin–orbit": 0.0}}, "adiabatic_ionisation_energy": {"eV": {"ωB97M-V": 8.33, "PBE0-D3(BJ)": 8.33, "r²SCAN-D4": 8.19, "B2GP-PLYP-D3(BJ)": 8.29, "CCSD(T)": 8.32}, "agreement": "They agree on its sign, and span 0.14 eV (2% of ωB97M-V's).", "of_which_eV": {"zero-point": 0.03, "spin–orbit": 0.0}}, "the_ion's_relaxation_from_the_neutral's_structure_in_ωB97M-V_eV": -0.46, "the_orbital_that_is_emptied_in_ωB97M-V": {"percent_on": {"Nb 4d": 80, "F 2p": 14, "beyond the free atoms' filled and partly filled shells": 6}, "rms_radius_Å": 1.2, "without_that_electron_it_is_a": "doublet"}}, "attachment": {"vertical_electron_affinity": {"eV": {"ωB97M-V": 0.98, "PBE0-D3(BJ)": 0.88, "r²SCAN-D4": 0.85, "B2GP-PLYP-D3(BJ)": 0.99, "CCSD(T)": 1.08}, "agreement": "They agree on its sign, and span 0.23 eV (23% of ωB97M-V's).", "of_which_eV": {"spin–orbit": 0.0}}, "adiabatic_electron_affinity": {"eV": {"ωB97M-V": 1.06, "PBE0-D3(BJ)": 0.92, "r²SCAN-D4": 0.91, "B2GP-PLYP-D3(BJ)": 1.06, "CCSD(T)": 1.14}, "agreement": "They agree on its sign, and span 0.23 eV (22% of ωB97M-V's).", "of_which_eV": {"zero-point": 0.02, "spin–orbit": 0.0}}, "anion's_vertical_detachment_energy": {"eV": {"ωB97M-V": 1.13, "PBE0-D3(BJ)": 1.02, "r²SCAN-D4": 0.98, "B2GP-PLYP-D3(BJ)": 1.13, "CCSD(T)": 1.21}, "agreement": "They agree on its sign, and span 0.23 eV (20% of ωB97M-V's).", "of_which_eV": {"spin–orbit": 0.0}}, "the_ion's_relaxation_from_the_neutral's_structure_in_ωB97M-V_eV": -0.06, "the_extra_electron's_orbital_in_the_relaxed_anion_in_ωB97M-V": {"percent_on": {"Nb 4d": 50, "Nb 5s": 48}, "rms_radius_Å": 2.0, "without_that_electron_it_is_a": "triplet"}}, "breaking": {"a_threshold_is": "The least energy that an electron has to bring, for two parts at rest in their lowest forms. An ion can appear later than that, since no barrier or rate of breaking is calculated, and attachment happens only at the molecule's resonances, which aren't calculated either. A negative threshold means that the step gives out energy. To break a bond into neutrals or an ion pair, an electron usually has to excite the molecule first, which can take several eV more than the energy given. Only the breaks that are listed were calculated, and another, such as one within a ligand or the loss of H2 or HX, may need less.", "breaks": [{"parts": [{"species": "NbF2", "name": "niobium difluoride", "spins": {"NbF2": "quartet", "NbF2⁺": "triplet", "NbF2⁻": "triplet"}, "in_ωB97M-V_eV": {"adiabatic ionisation energy": 7.93, "adiabatic electron affinity": 1.11}}, {"species": "F", "name": "fluorine atom", "spins": {"F": "doublet", "F⁺": "triplet", "F⁻": "singlet"}, "in_ωB97M-V_eV": {"adiabatic ionisation energy": 17.43, "adiabatic electron affinity": 3.34}}], "thresholds": [{"bond dissociation energy at 0 K": "NbF3 → NbF2 + F", "eV": {"ωB97M-V": 5.72, "PBE0-D3(BJ)": 5.58, "r²SCAN-D4": 5.74, "B2GP-PLYP-D3(BJ)": 5.68, "CCSD(T)": 5.66}, "agreement": "They agree on its sign, and span 0.16 eV (3% of ωB97M-V's).", "of_which_eV": {"zero-point": -0.06, "spin–orbit": 0.0}}, {"dissociative ionisation": "e⁻ + NbF3 → NbF2⁺ + F + 2 e⁻", "eV": {"ωB97M-V": 13.65, "PBE0-D3(BJ)": 13.69, "r²SCAN-D4": 14.03, "B2GP-PLYP-D3(BJ)": 13.76, "CCSD(T)": 13.82}, "agreement": "They agree on its sign, and span 0.38 eV (3% of ωB97M-V's).", "of_which_eV": {"zero-point": -0.04, "spin–orbit": 0.0}, "dissociation_energy_of_NbF3⁺_into_these_in_ωB97M-V_eV": 5.32}, {"dissociative ionisation": "e⁻ + NbF3 → NbF2 + F⁺ + 2 e⁻", "eV": {"ωB97M-V": 23.15, "PBE0-D3(BJ)": 23.01, "r²SCAN-D4": 23.27, "B2GP-PLYP-D3(BJ)": 23.05, "CCSD(T)": 22.98}, "agreement": "They agree on its sign, and span 0.29 eV (1% of ωB97M-V's).", "of_which_eV": {"zero-point": -0.06, "spin–orbit": 0.0}, "dissociation_energy_of_NbF3⁺_into_these_in_ωB97M-V_eV": 14.82}, {"dissociative attachment": "e⁻ + NbF3 → NbF2⁻ + F", "eV": {"ωB97M-V": 4.61, "PBE0-D3(BJ)": 4.76, "r²SCAN-D4": 5.04, "B2GP-PLYP-D3(BJ)": 4.68, "CCSD(T)": 4.55}, "agreement": "They agree on its sign, and span 0.49 eV (11% of ωB97M-V's).", "of_which_eV": {"zero-point": -0.06, "spin–orbit": 0.0}, "dissociation_energy_of_NbF3⁻_into_these_in_ωB97M-V_eV": 5.67}, {"dissociative attachment": "e⁻ + NbF3 → NbF2 + F⁻", "eV": {"ωB97M-V": 2.39, "PBE0-D3(BJ)": 2.36, "r²SCAN-D4": 2.46, "B2GP-PLYP-D3(BJ)": 2.32, "CCSD(T)": 2.32}, "agreement": "They agree on its sign, and span 0.14 eV (6% of ωB97M-V's).", "of_which_eV": {"zero-point": -0.06, "spin–orbit": 0.0}, "dissociation_energy_of_NbF3⁻_into_these_in_ωB97M-V_eV": 3.45}, {"ion pair": "e⁻ + NbF3 → NbF2⁺ + F⁻ + e⁻", "eV": {"ωB97M-V": 10.31, "PBE0-D3(BJ)": 10.47, "r²SCAN-D4": 10.74, "B2GP-PLYP-D3(BJ)": 10.4, "CCSD(T)": 10.48}, "agreement": "They agree on its sign, and span 0.43 eV (4% of ωB97M-V's).", "of_which_eV": {"zero-point": -0.04, "spin–orbit": 0.0}}]}], "notes": ["In ωB97M-V the lowest dissociative ionisation here is e⁻ + NbF3 → NbF2⁺ + F + 2 e⁻, at 13.65 eV. It's the lowest in the other methods too.", "In ωB97M-V the lowest dissociative attachment here is e⁻ + NbF3 → NbF2 + F⁻, at 2.39 eV. It's the lowest in the other methods too."]}, "structures": [{"species": "NbF3", "spin": "triplet", "⟨S²⟩_in_ωB97M-V": 2.0, "spins_relaxed": ["singlet", "triplet"], "electronic_energies_of_other_low_spins_over_this_one_eV": {"singlet": {"ωB97M-V": 0.06, "PBE0-D3(BJ)": 0.16, "r²SCAN-D4": 0.11, "B2GP-PLYP-D3(BJ)": 0.13, "note": "This is a mixture of spins (⟨S²⟩ is 0.50 in ωB97M-V), so the pure singlet's gap may differ much."}}, "in_ωB97X-D3(BJ)": {"parts": [{"part": "Nb", "count": 1, "Hirshfeld_charge_e": 0.85, "Hirshfeld_spin": 1.87}, {"part": "F", "count": 1, "distances_Å": {"Nb–F": 1.863}, "Hirshfeld_charge_e": -0.27, "Hirshfeld_spin": 0.01}, {"part": "F", "count": 2, "distances_Å": {"Nb–F": 1.887}, "Hirshfeld_charge_e": -0.29, "Hirshfeld_spin": 0.06}], "angles_degrees": {"F–Nb–F": [105, 127]}, "zero_point_energy_eV": 0.143, "harmonic_wavenumbers_cm⁻¹": "54 118 176 594 660 707", "atoms_Å": "Nb 0.000 0.000 0.000; F -0.391 0.868 -1.601; F -1.152 -0.270 1.470; F 1.633 -0.801 0.503"}}, {"species": "NbF3⁺", "spin": "doublet", "⟨S²⟩_in_ωB97M-V": 0.75, "starts_relaxed": {"by the learned potential": 22, "by DFT": 7}, "in_ωB97X-D3(BJ)": {"parts": [{"part": "Nb", "count": 1, "Hirshfeld_charge_e": 1.4, "Hirshfeld_spin": 0.96}, {"part": "F", "count": 3, "distances_Å": {"Nb–F": 1.796}, "Hirshfeld_charge_e": -0.13, "Hirshfeld_spin": 0.01}], "angles_degrees": {"F–Nb–F": [117]}, "zero_point_energy_eV": 0.177, "harmonic_wavenumbers_cm⁻¹": "91 180 185 783 810 810", "atoms_Å": "Nb 0.000 0.000 0.000; F -0.296 1.098 -1.390; F -1.130 0.111 1.392; F 1.709 -0.417 0.363"}}, {"species": "NbF3⁻", "spin": "doublet", "⟨S²⟩_in_ωB97M-V": 0.76, "spins_relaxed": ["doublet", "quartet"], "electronic_energies_of_other_low_spins_over_this_one_eV": {"quartet": {"ωB97M-V": 0.07, "PBE0-D3(BJ)": -0.12, "r²SCAN-D4": -0.07, "B2GP-PLYP-D3(BJ)": 0.07}}, "starts_relaxed": {"by the learned potential": 36, "by DFT": 14}, "in_ωB97X-D3(BJ)": {"parts": [{"part": "Nb", "count": 1, "Hirshfeld_charge_e": 0.09, "Hirshfeld_spin": 0.91}, {"part": "F", "count": 1, "distances_Å": {"Nb–F": 1.905}, "Hirshfeld_charge_e": -0.35, "Hirshfeld_spin": 0.0}, {"part": "F", "count": 2, "distances_Å": {"Nb–F": 1.925}, "Hirshfeld_charge_e": -0.37, "Hirshfeld_spin": 0.04}], "angles_degrees": {"F–Nb–F": [103, 124, 133]}, "zero_point_energy_eV": 0.128, "harmonic_wavenumbers_cm⁻¹": "34 140 158 531 573 628", "atoms_Å": "Nb 0.000 0.000 0.000; F -0.326 0.897 -1.649; F -1.088 -0.324 1.555; F 1.674 -0.849 0.467"}}], "notes_on_the_results": {"doubts": ["The singlet of NbF3 lies too close to its triplet to be sure of its spin.", "The methods disagree on the spin of NbF3⁻: the quartet is lower in PBE0-D3(BJ) and r²SCAN-D4, by up to 0.12 eV. The relaxed NbF3⁻ is taken as the doublet in every method."]}, "run_times": ["ωB97X-D3(BJ) relaxations of a neutral species, with its vibrations, and its single points in four functionals and with spin–orbit coupling, and its ions at that structure, its Hartree–Fock orbitals and its dipole in small fields, in PySCF, 3 runs (1 to 4 atoms): 14 to 344 s each on 4 vCPUs (AMD EPYC).", "CCSD(T) in a quadruple-zeta basis, in PySCF, 6 runs (4 atoms): 187 to 848 s each on 16 vCPUs (AMD EPYC, Intel Xeon).", "search over the ions' shapes, conformers and spins, with the learned potential OrbMol-v2, 2 runs (3 to 4 atoms): 19 to 24 s each on 4 vCPUs (AMD EPYC).", "ωB97X-D3(BJ) relaxations of a cation, with its vibrations, and its single points in four functionals and with spin–orbit coupling, in PySCF, 3 runs (1 to 4 atoms): 10 to 291 s each on 4 vCPUs (AMD EPYC).", "ωB97X-D3(BJ) relaxations of an anion, with its vibrations, and its single points in four functionals and with spin–orbit coupling, in PySCF, 3 runs (1 to 4 atoms): 13 to 478 s each on 4 vCPUs (AMD EPYC).", "CCSD(T) in a quadruple-zeta basis, in PySCF, 6 runs (3 atoms): 88 to 296 s each on 8 vCPUs (AMD EPYC).", "CCSD(T) in a quadruple-zeta basis, in PySCF, 3 runs (1 atoms): 7 to 8 s each on 4 vCPUs (AMD EPYC)."]}